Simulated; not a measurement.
{"formula": "CrFeRh", "space_group": "I4mm", "property": "altermagnetism and spin splitting", "method": {"name": "r²SCAN", "program": "dft", "known_error": "Its classing of a given order agreed with a second analysis for all 137 antiferromagnets in our tests, so it is as sure as the calculated order and structure."}, "notes": ["These values belong to the calculated collinear order, which may well not be the real one, and another order would have others.", "In the calculated order, spins are opposed in all of the Cr–Fe pairs at 2.52 Å and in none at 3.01 Å. The real crystal's pattern can be another.", "The remaining notes are on the crystal's structure and ground state.", "r²SCAN puts the magnetic metals Cr, Fe and Co too low in energy beside many of their compounds, so one that has been made can seem unstable, most of all where that element is among its competing phases.", "r²SCAN can give a metal moments that are too large, or that the real one lacks, and can choose the wrong order.", "r²SCAN's large moments on Cr made several metals' volumes over 5% too large in our tests."], "caution": "The crystal's structure or ground state is in some doubt; see the notes after the results.", "structure": {"cell": {"a": 3.055, "c": 8.607}, "sites": [["Cr", "2a", 0, 0, 0], ["Fe", "2a", 0, 0, 0.3495], ["Rh", "2a", 0, 0, 0.6822]], "relaxed_in": "r²SCAN", "starting_structure": "a calculated one from the Alexandria database"}, "values": {"is_altermagnet": false, "largest_spin_moment_within_a_sphere_μB": 3.12}, "ground_state": {"method": "r²SCAN", "program": "dft", "energy_above_hull_meV_per_atom": 135, "magnetic_order": "antiferromagnetic"}, "notes_on_the_results": {"notes": ["It isn't an altermagnet, since a translation takes one spin's atoms to the other's, which makes the two spins' bands the same at every k-point. None of the orders that were searched is one.", "The remaining notes are on the crystal's structure and ground state.", "The crystal's relaxation moved far from the starting structure.", "The crystal's relaxation began in space group Imm2 with 3 atoms in the primitive cell, and ended within 0.03 Å of the higher symmetry of space group I4mm.", "The ground state leaves out spin–orbit coupling, which is strong on Rh, and can change or remove the moments, and with them the order and any gap."]}}